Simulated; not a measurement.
{"fragment": "Hf(CH3NCH2)(N(CH3)2)2Cp", "formula": "HfC11H22N3", "abbreviations": {"Cp": "cyclopentadienyl, C5H5"}, "face": "HfN(100)", "about": "Part of a network of reactions for the thermal atomic layer deposition of HfN on itself. The slab was cut from the crystal at rev-vdW-DF2's lattice (a = 4.529 Å), and is 6.9 Å thick, with its lowest 50% of atoms held and Hf and N outermost. In rev-vdW-DF2 it had the lowest surface energy of 6 endings with the film's own formula, of 6 low-index faces that aren't polar, each in its smallest cell. In rev-vdW-DF2's tests of this slab with Cl, CO and an adatom, a finer k-mesh than the energies' moved an energy of adsorption by up to 0.02 eV (1.1%), a wider cell (where the site was the same) by 0.01 eV (0.6%), and more held layers by 0.07 eV (3.0%), where the percentages are of those energies' mean size. Its low work function can bring the program's warning of density in the vacuum, but 7.5 Å more vacuum moved the energies of NH₃, NH₂ and Br by at most 0.001 eV (0.1% of their binding). Vibrations are taken on a rigid slab, so by the reduced mass the stretch of a bond to one of its N, other than H's, can be a quarter or more too low.", "method": "Plane-wave PAW DFT. rev-vdW-DF2 made the structures and vibrations, from starts that learned potentials proposed, and r²SCAN+rVV10, optB88-vdW and RPBE are single points on those structures. optB88-vdW is close kin to rev-vdW-DF2, so their agreement shows little, and RPBE has no dispersion, so it binds large fragments too weakly. A star marks what is adsorbed. Each fragment is alone in its cell on a clean face, where a film that grows is crowded and rough. Energies are electronic, with no zero-point energy unless they say so. The slab is Hf60N60, with its lowest 60 atoms held, in a cell of 1.54 nm² by 27.5 Å, with a dipole correction. Its k-mesh is 2×2 shifted for structures and 3×3 shifted for energies, which are extrapolated from a Gaussian smearing of 0.2 eV. Each energy had a search for lower electronic states. rev-vdW-DF2's also tested for a magnet, and the other methods have spin only where it found one. Free molecules and solids were relaxed in rev-vdW-DF2 too, in cells and meshes of their own, and each method has one cutoff for them and the slab. Atoms count as bonded within 1.22 times the sum of their covalent radii plus 0.1 Å, and hollows of different stacking aren't told apart. Wavenumbers are with the slab held still, so by the reduced mass the stretch of a bond to one of its atoms is too low, by up to about half where that atom is much the lighter.", "search": "The learned potential PET-MAD relaxed 112 starts, which were made by docking it at random sites. It then tried 96 changes to the lowest. Another learned potential relaxed 144 more starts. DFT relaxed 4 of the proposed structures.", "known_errors": ["Against 9 binding energies of H, O and small molecules on Ru, Rh and Ir, derived from measurements, the mean absolute error was 0.33 eV (29% of the mean size) in rev-vdW-DF2, 0.49 (43%) in r²SCAN+rVV10, 0.33 (29%) in optB88-vdW and 0.29 (25%) in RPBE. In rev-vdW-DF2, all of them were too strong. RPBE's error is mostly that of NH₃ and two alkanes, which it binds too weakly or not at all. In rev-vdW-DF2, 7 differences between them of over 0.2 eV (0.61 on average) were 25% off, and 100% had the right sign. So rev-vdW-DF2 missed our pass mark (0.2 eV and 25%, with differences under 50% off and 85% right in sign). Trends between faces are barely tested. No measured case had a halogen, a precursor or a large ligand, or was on Mo or a compound.", "In all 26 whole reactions that were checked against tabulated enthalpies (of metal halides, carbonyls and RuO₄), all four methods put the way from the gaseous precursor to the film too far uphill, by a mean 1.6 to 1.9 eV a molecule (47% to 57% of the mean size). Their spread doesn't show this error, and how it's shared among the steps is unknown.", "A random 75 early fragments were searched again, about three times as hard and from another seed. In rev-vdW-DF2 that found a state over 0.1 eV lower (3% of a mean formation energy) in 6 of them, by at most 0.8 eV. The larger ones among them had had about 50 to 65 starts on PET-MAD, where later ones have 112."], "first_starts_that_became_something_else_on_PET-MAD": {"Hf(CH3NCH2)(N(CH3)2)(Cp)* + N(CH3)2*": 6, "Hf(N(CH3)2)2(Cp)* + CH3NCH2*": 3, "Hf(CH3NCH2)(N(CH3)2)2* + (Cp)*": 1, "Hf(CH3N(CH3)CH2NCH3)(N(CH3)2)(Cp)*": 1}, "formation_energy_eV": {"reaction": "Hf(solid) + 11 CH4(g) + 3 NH3(g) → Hf(CH3NCH2)(N(CH3)2)2(Cp)* + 15.5 H2(g)", "rev-vdW-DF2": 6.27, "r²SCAN+rVV10": 6.83, "optB88-vdW": 5.62, "RPBE": 11.48, "range": "5.86 eV, 78% of their mean size (1.21 eV without RPBE)", "signs": "agree"}, "in_rev-vdW-DF2": {"bonded": "Hf to 4 Hf and 1 N; C to 1 Hf (×2); N to 1 Hf (×2)", "bonds_to_the_slab_Å": {"Hf1–N(s)": [2.22], "Hf1–Hf(s)": [3.18, 3.23, 3.29, 3.38], "C2–Hf(s)": [2.45], "N14–Hf(s)": [2.29], "N23–Hf(s)": [2.29], "C34–Hf(s)": [2.73]}, "own_bonds_Å": {"Hf1–C2": 2.44, "Hf1–N5": 2.0, "C2–N5": 1.44, "N5–C6": 1.44, "Hf1–N14": 2.31, "C10–N14": 1.47, "N14–C15": 1.47, "Hf1–N23": 2.4, "C19–N23": 1.47, "N23–C24": 1.47, "C28–C30": 1.41, "C30–C32": 1.4, "Hf1–C34": 2.75, "C32–C34": 1.44, "Hf1–C36": 2.45, "C28–C36": 1.41, "C34–C36": 1.46}, "bader_charge_e": -1.1, "bader_charges_e": {"Hf1": 2.11, "C2": -0.17, "N5": -1.16, "C6": 0.38, "C10": 0.3, "N14": -1.21, "C15": 0.3, "C19": 0.3, "N23": -1.2, "C24": 0.3, "C28": -0.04, "C30": -0.04, "C32": -0.09, "C34": -0.34, "C36": -0.26}, "work_function_eV": {"clean": 2.87, "with_it": 2.97}, "d_band_centre_of_the_bonded_atoms_when_clean_eV": 1.44, "largest_move_of_a_slab_atom_Å": 0.15, "wavenumbers_cm-1": "60 64 67 90 90 108 125 134 136 140 146 168 173 187 202 211 221 230 240 244 250 253 261 268 282 306 317 328 342 386 416 424 486 492 526 585 600 626 644 687 719 779 817 831 874 895 903 910 964 986 1017 1024 1043 1047 1053 1062 1063 1073 1081 1091 1100 1110 1111 1142 1163 1190 1199 1208 1212 1287 1348 1364 1368 1385 1394 1396 1403 1406 1412 1416 1422 1428 1431 1438 1441 1443 1446 1452 1460 2714 2716 2741 2757 2763 2804 2849 2872 2879 2885 2897 2908 2978 2983 3032 3051 3054 3058 3060 3065 3106 3124", "poses_and_their_eV_above_it_on_the_structures_mesh": [["Hf to 4 Hf and 1 N; C to 1 Hf (×2); N to 1 Hf (×2)", 0.0], ["Hf to 4 Hf and 1 N; C to 1 Hf; H to 1 Hf; N to 1 Hf (×3)", 0.33], ["Hf to 4 Hf and 1 N; C to 1 Hf; N to 1 Hf (×3)", 0.4]], "structure_Å": "Hf1 0.00 0.00 2.31; C2 -2.09 1.24 2.44; H3 -2.22 2.35 2.44; H4 -3.14 0.83 2.44; N5 -1.33 0.78 3.58; C6 -1.84 1.08 4.89; H7 -1.94 2.17 5.04; H8 -2.85 0.64 5.04; H9 -1.16 0.68 5.66; C10 0.62 3.08 2.86; H11 -0.42 3.16 2.52; H12 0.63 3.04 3.97; H13 1.15 4.02 2.57; N14 1.30 1.92 2.28; C15 2.68 1.97 2.76; H16 3.19 2.90 2.40; H17 2.73 2.00 3.86; H18 3.25 1.09 2.42; C19 -0.57 -3.39 2.82; H20 -1.24 -4.24 2.54; H21 0.43 -3.61 2.45; H22 -0.53 -3.39 3.93; N23 -1.10 -2.13 2.29; C24 -2.45 -2.00 2.88; H25 -2.41 -1.97 3.98; H26 -3.07 -2.90 2.61; H27 -2.97 -1.11 2.52; C28 2.44 -0.58 4.73; H29 2.21 -0.14 5.70; C30 3.72 -0.69 4.15; H31 4.65 -0.31 4.58; C32 3.59 -1.33 2.92; H33 4.41 -1.67 2.28; C34 2.20 -1.62 2.67; H35 1.91 -2.54 2.14; C36 1.49 -1.16 3.87; H37 0.53 -1.55 4.21; Hf(s) -1.90 1.08 0.01; Hf(s) 1.25 1.87 -0.01; Hf(s) -1.11 -2.06 0.01; Hf(s) 2.06 -1.28 -0.04; N(s) 0.08 -0.10 0.10"}, "doubts": ["Some of these results are doubtful; see the notes after them."], "notes_on_the_results": {"doubts": ["In DFT 1 of its 4 starts didn't stay whole, and the lowest of those became Hf(CH3NCH2)(N(CH3)2)(Cp)* + N(CH3)2*, so this minimum may be a high and short-lived one, whose energy is no guide to how strongly the face binds it."]}, "run_times": ["a search for a fragment's poses with the learned potential PET-MAD (157 atoms): 1,376 s on 16 vCPUs (Intel Xeon).", "relaxations with a learned potential, and not DFT (157 atoms): 50 s on one shared H100.", "rev-vdW-DF2 relaxation of a slab, 5 runs (120 to 157 atoms): 125 to 2,291 s each on 16 vCPUs (AMD EPYC, Intel Xeon).", "a run of the DFT code that needed more memory, 2 runs (120 to 157 atoms): 214 to 345 s each on 16 vCPUs (AMD EPYC).", "rev-vdW-DF2 single point on a slab, with a search for lower electronic states, 2 runs (120 to 157 atoms): 845 to 1,102 s each on 32 vCPUs (AMD EPYC, Intel Xeon).", "r²SCAN+rVV10 single point on a slab, with a search for lower electronic states, 2 runs (120 to 157 atoms): 644 to 994 s each on 16 vCPUs (AMD EPYC, Intel Xeon).", "optB88-vdW single point on a slab, with a search for lower electronic states, 2 runs (120 to 157 atoms): 323 to 857 s each on 16 vCPUs (Intel Xeon).", "RPBE single point on a slab, with a search for lower electronic states, 2 runs (120 to 157 atoms): 226 to 461 s each on 16 vCPUs (Intel Xeon).", "rev-vdW-DF2 single point on a slab, with a search for lower electronic states (120 atoms): 122 s on 16 vCPUs (AMD EPYC).", "rev-vdW-DF2 force constants of an adsorbate by finite differences in the DFT code, 7 runs (157 atoms): 1,604 to 11,557 s each on 16 vCPUs (AMD EPYC, Intel Xeon)."]}